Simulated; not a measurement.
{"formula": "MgCdS2", "space_group": "I-42d", "property": "large polarons", "method": {"name": "r²SCAN, by Fröhlich's model and Feynman's solution of it, from the band masses, the Born charges and the vibrations at Γ", "program": "dft", "known_error": "In our tests on six simple semiconductors and halides, the electrons' coupling lay within 20% of the value that follows from measurements in five (listed by Devreese, arXiv:cond-mat/0004497) and was half of it in CuCl (whose measured phonon we took from memory), and holes, edges of d or f bands and compounds of Pb, Bi or Po weren't tested."}, "notes": ["Masses are in electron masses, at the polar phonons' energy from each band edge, and α is the Fröhlich coupling. The model leaves out short-range forces, which can trap a carrier whatever its α.", "The remaining notes are on the crystal's structure and ground state.", "The gap in r²SCAN is typically 20 to 30% too narrow, by our tests."], "values": {"electron_frohlich_coupling": 0.812, "electron_polaron_binding_meV": 34, "electron_polaron_mass_m_e": 0.29, "hole_frohlich_coupling": 1.9, "hole_polaron_binding_meV": 80, "hole_polaron_mass_m_e": null, "mean_longitudinal_polar_phonon_meV": 41}, "structure": {"cell": {"a": 5.763, "c": 11.54}, "sites": [["Mg", "4a", 0, 0, 0], ["Cd", "4b", 0, 0, 0.5], ["S", "8d", 0.2351, 0.25, 0.125]], "relaxed_in": "r²SCAN", "starting_structure": "a calculated one from the Alexandria database"}, "ground_state": {"method": "r²SCAN", "program": "dft", "energy_above_hull_meV_per_atom": 16, "magnetic_order": "none"}, "notes_on_the_results": {"notes": ["ε∞ is 4.50 and ε₀ is 7.49, and 1/ε∞ − 1/ε₀, as a mean over directions, is 0.0888. The longitudinal polar modes that screen most lie between 26 and 49 meV.", "Electrons, at Γ: the conductivity mass is 0.25, and α uses ⟨√m⟩² = 0.24. Summed over the polar modes, α is 0.81, and with a mean phonon of 41 meV the length √(ħ/2mω) is 19.5 Å. The polaron is bound by 33.6 meV, and its mass is 0.29.", "Holes, at Γ: the conductivity mass is 1.3, and α uses ⟨√m⟩² = 1.3, over 3 bands. Summed over the polar modes, α is 1.90, and with a mean phonon of 41 meV the length √(ħ/2mω) is 8.3 Å. The polaron is bound by 80.0 meV, and its mass is 1.9. The bands' mixing, which is left out, would make the polaron heavier. By direction and band, the masses run from about 0.24 to 3.9 or more, so one mass stands for them only roughly. The band is no ellipsoid, and by a rough estimate its warping could change the polaron's mass by over a fifth. So the polaron's mass counts as no value.", "Each band within 0.12 eV of an edge is calculated out to 0.4 Å⁻¹ from it, and interpolated smoothly between the calculated directions. The conductivity mass is from the carriers' mean squared speed in those bands, by Boltzmann's weights. Their kT is set to two fifths of the phonons' energy, so that a parabolic band's current would be carried at that energy.", "For the coupling and the range of masses, a band is taken as a parabola in each direction, which understates α and the polaron's mass where it flattens further out. Where it doesn't reach the phonons' energy, the parabola is fitted where it comes nearest to that, and is rough. In the coupling, a split-off band counts by its Boltzmann factor at 300 K, or is left out if it's over 0.04 eV away and flat in some direction. A polaron's mass is the conductivity mass times the factor that Feynman's whole solution gives for the ellipsoid that best fits its band."]}, "run_times": {"this_property": ["r²SCAN DFPT Γ-point phonons, permittivity and Born charges with their ground state (8 atoms, 75 k-points, further k-points of its own for the field's response): 14 s on 16 vCPUs (AMD EPYC).", "r²SCAN single point with band energies (8 atoms, 75 k-points, bands at 49 k-points): 26 s on 4 vCPUs (Intel Xeon).", "Together these used 5.5 vCPU-minutes."]}}